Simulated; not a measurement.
{"film": "amorphous In–Ga–Zn oxide (In:Ga:Zn = 2:1:1)", "defect": "an oxygen vacancy", "method": "Plane-wave PAW DFT in VASP 6.6.1, with the potentials In_d, Ga_d_GW, Zn, O and H, at 450 eV, in a periodic amorphous cell of about 72 metal atoms, made self-consistent at the one k-point (¼, ¼, ¼). Each run begins with a rough one in PBEsol, which in a charged cell gives a BRMIX warning, as it starts from neutral atoms. Every run is a single point at a structure that r²SCAN relaxed in our DFT code, in a cell that a learned potential had quenched. A defect's structure is a minimum from a search about one site. It needn't be the lowest there, nor its charge the stable one. The cell has one defect for about 100 O, and a uniform background cancels any charge. Its O are matched to the perfect film's by the least movement, which also names any vacant site, and a distance from the defect is from the nearest of that site and its H. r²SCAN and LAK are meta-GGAs, and HSE06 is a screened hybrid. A quadrupole coupling, as NMR sees it, is C_Q = eQV_zz/h, where V_zz is the largest principal value in size of the electric field gradient at the nucleus, with the atoms at rest and no spin. η is that tensor's asymmetry, from 0 to 1, and near 1 the sign of C_Q means little. Q is 2.85783 for ²H, −25.58 for ¹⁷O, 772 for ¹¹⁵In, 107 for ⁷¹Ga and 122 for ⁶⁷Zn, in mb (Pyykkö, Mol. Phys. 116, 1328, 2018), the last good to 8%. The cores are frozen, so their polarisation is left out. The atoms described are any H, any hydroxyl's O, the nearest metal to any H on metal and, where electrons are trapped, the nearby metal or pair of metals whose spheres gain most s electrons in r²SCAN. Beside an H, those must also match the metals that hold the electrons in our DFT code. If that leaves no O or no metal, the most changed one is added, which is that within 4 Å whose 1s level the defect moves most, up or down. In, Ga and Zn count as bonded to O within 2.65, 2.35 and 2.5 Å, and to H within 2.45, 2.2 and 2.25, and H to O within 1.3.", "film's_making": "The film is modelled by 8 cubic, periodic and stoichiometric cells of 171 atoms, with no surface and no hydrogen of their own. A learned potential cooled each from a melt, at 10 K/ps from 1,900 to 700 K, at no pressure. r²SCAN relaxed the cells to zero pressure, though a cube keeps a shear stress of about 1 GPa, and aged them: it put a vacancy (neutral, and +2) or a proton at each O, or a hydride beside each metal atom, relaxed, undid that and relaxed again, and kept any form that was over 0.04 eV lower with no O–O or metal–metal bond. A wider search can still find lower ones. A sputtered or ALD film isn't made so, and its structure may differ.", "known_errors": "Against PySCF's r²SCAN with all electrons in 11 small molecules, the gradients at In, Ga and Zn were on average 10 to 12% too small with the usual potentials, and 2 to 4% with semicore ones, which free the next s and p shells. With either they were about 4% too small at O, and 3% too large at H. In four cells of amorphous InGaZnO₄, semicore potentials raised In's by 10%, Ga's by 9% and Zn's by 4%. No value here is corrected for that. In five defects' cells with the usual potentials, a cutoff of 600 eV or four k-points moved an element's in r²SCAN by under 1% on average. No larger cell was tried, and no second code has repeated a film.", "lab_check": "Against seven measured couplings of Zn, Ga and O in crystalline oxides and hydroxides, r²SCAN's median miss was 20%, which misses our bar of 15%, LAK's 20% and HSE06's 18%. r²SCAN's were 20 to 26% too small at three Ga, 43% at the one Zn, and up to 17% too large at three O. With semicore potentials, which we tried afterwards, its median miss was 18%. We found none at In or H, or in a film.", "series": "Quadrupole couplings: oxygen vacancies in amorphous In–Ga–Zn oxide (In:Ga:Zn = 2:1:1)", "cell": {"name": "cell 6, site 140", "atoms_with_no_defect": "In36 Ga18 Zn18 O99", "side_Å": 13.0, "film's_density_g/cm³": 6.1}, "charge": "+2", "metals_about_the_vacant_site_in_the_perfect_film": "In2Zn", "atoms_within_4_Å_of_the_defect_or_described_below,_by_their_numbers_in_this_cell,_xyz_in_Å": "the vacant site: 0.00 0.00 0.00; O 159: -2.03 -0.20 -0.49; In 23: 2.04 -0.71 -1.16; In 9: -1.67 -1.43 1.14; O 105: 0.22 -1.38 -2.04; Zn 64: -1.97 1.75 -0.08; Ga 40: -1.47 -0.71 -2.19; O 87: 1.77 0.97 -2.36; O 126: -0.66 -0.66 2.97; O 85: -0.43 -2.95 1.22; O 109: -1.73 2.11 1.83; O 162: 1.20 1.81 2.52; O 122: 2.22 -2.48 -0.06; Ga 42: 1.03 0.13 3.23; O 128: 2.17 -1.01 2.41; O 169: -1.69 0.92 -3.01; O 110: -1.21 3.29 -0.97; In 7: 1.57 -2.95 1.87; O 152: 3.92 -0.08 -0.02", "nuclei": [{"nucleus": "¹⁷O of atom 159", "is": "the most changed O within 4 Å", "neighbours_(and_how_many_O_each_metal_has)": "Ga at 1.85 Å (4 O), Zn at 1.99 Å (4 O), In at 2.07 Å (4 O)", "from_the_defect_Å": 2.1, "in_the_perfect_film": "Ga at 1.80 Å (4 O), Zn at 2.07 Å (5 O), In at 2.12 Å (5 O)", "moved_from_there_Å": 1.34, "in_the_perfect_film_in_r²SCAN": {"C_Q_MHz": 5.22, "η": 0.23}, "C_Q_MHz": {"r²SCAN": 4.95, "LAK": 4.58, "HSE06": 5.14}, "η": {"r²SCAN": 0.27, "LAK": 0.32, "HSE06": 0.23}}, {"nucleus": "¹¹⁵In of atom 9", "is": "the most changed metal within 4 Å", "neighbours": "O at 1.97, 2.04, 2.07 and 2.23 Å; nearest metal In at 3.16 Å", "from_the_defect_Å": 2.47, "in_the_perfect_film": "O at 2.03, 2.09, 2.10, 2.12 and 2.39 Å; nearest metal Zn at 3.18 Å", "moved_from_there_Å": 0.38, "in_the_perfect_film_in_r²SCAN": {"C_Q_MHz": 182, "η": 0.62}, "C_Q_MHz": {"r²SCAN": 467, "LAK": 459, "HSE06": 492}, "η": {"r²SCAN": 0.87, "LAK": 0.88, "HSE06": 0.89}}], "other_atoms_within_4_Å": {"columns": "the atom (and its neighbours), its distance from the defect in Å, C_Q in MHz in the perfect film in r²SCAN, the same here in r²SCAN, LAK and HSE06, and η here in r²SCAN", "rows": ["In 23 (5 O, was 6 O) 2.45 -244 -286 -282 -306 0.99", "O 105 (In2Ga, was In3Ga) 2.47 2.83 4.43 4.05 4.70 0.29", "Zn 64 (4 O, was 3 O) 2.64 53.2 22.4 22.9 22.9 0.46", "Ga 40 (4 O) 2.73 24.3 21.6 21.6 22.4 0.45", "O 87 (In3) 3.10 3.85 4.70 4.34 4.91 0.58", "O 126 (In2GaZn) 3.11 -3.04 2.08 2.04 -2.15 1.00", "O 85 (In3) 3.22 4.14 5.56 5.07 5.90 0.83", "O 109 (In3Zn) 3.28 0.88 2.20 2.07 2.23 0.63", "O 162 (InGa2) 3.33 5.69 5.83 5.40 6.07 0.62", "O 122 (In3) 3.33 5.03 5.70 5.27 6.03 0.34", "Ga 42 (4 O) 3.40 11.7 11.5 11.4 12.1 0.11", "O 128 (In2Ga) 3.40 5.54 5.45 4.96 5.76 0.34", "O 169 (In2Ga) 3.57 3.79 4.00 3.79 4.20 0.18", "O 110 (Ga2Zn) 3.64 4.87 4.81 4.48 4.99 0.73", "In 7 (6 O) 3.83 130 128 127 134 0.32", "O 152 (In2GaZn) 3.92 -1.45 -1.45 -1.33 -1.57 0.47"]}, "run_times": ["r²SCAN ground state, with core levels and field gradients, in VASP, 2 runs (170 to 171 atoms): 719 to 1,255 s each on 16 vCPUs (AMD EPYC).", "LAK ground state, with core levels and field gradients, in VASP (170 atoms): 826 s on 16 vCPUs (Intel Xeon).", "HSE06 ground state, with core levels and field gradients, in VASP (170 atoms): 3,246 s on 16 vCPUs (AMD EPYC)."]}